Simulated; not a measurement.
{"formula": "Sr2MnMoO6", "space_group": "P2_1/c", "property": "effective masses", "method": {"name": "r²SCAN+U without spin–orbit coupling or phonons, as the bare bands' conductivity masses, averaged over each edge's carriers at 300 K", "program": "The DFT code and BoltzTraP2 26.3.1"}, "notes": ["A carrier's mass is the harmonic mean over directions.", "The distance to the next band is the least at one k-point, among the states within 0.1 eV of the edge.", "The moments are held in their order, which a real crystal may have lost at 300 K. Another order, even of nearly the same energy, can halve or double a heavy mass.", "These masses can depend strongly on the U, and with the same U two codes differed by a quarter in one of our tests. Real carriers in such a crystal may hop as small polarons, which are left out.", "The remaining notes are on the crystal's structure and ground state.", "In our tests on oxides of divalent Mn or Ni, the gap in r²SCAN with a U was mostly too narrow, by up to 1.8 eV.", "r²SCAN+U can choose the wrong magnetic order, or give one to a crystal that really has none."], "caution": "Some of these results are doubtful; see the notes after them.", "values": {"electron_mass_mₑ": 3.0, "electron_masses_by_direction_mₑ": {"along b": 1.8, "at 2° from c": 2.9, "at 2° from the normal to the bc plane": 9.9}, "electron_density_of_states_mass_mₑ": 4.9, "effective_density_of_conduction_states_at_300_K_per_cm3": 2.7e+20, "distance_to_the_next_conduction_band_of_its_spin_eV": 0.0, "hole_mass_mₑ": 3.7, "hole_masses_by_direction_mₑ": {"at 7° from c": 2.0, "along b": 3.6, "at 7° from the normal to the bc plane": 28}, "hole_density_of_states_mass_mₑ": 4.8, "effective_density_of_valence_states_at_300_K_per_cm3": 2.7e+20, "distance_to_the_next_valence_band_of_its_spin_eV": 0.0}, "structure": {"cell": {"a": 5.662, "b": 5.676, "c": 9.788, "beta": 125.23}, "sites": [["Sr", "4e", 0.2542, 0.0281, 0.7495], ["Mn", "2a", 0, 0, 0], ["Mo", "2d", 0.5, 0, 0.5], ["O", "4e", 0.2011, 0.0127, 0.2642], ["O", "4e", 0.2655, 0.7046, 0.0321], ["O", "4e", 0.3317, 0.2316, 0.0339]], "relaxed_in": "r²SCAN+U (U = 1.7 eV on Mn and 2.7 eV on Mo)", "starting_structure": "a measured one from the Crystallography Open Database"}, "ground_state": {"method": "r²SCAN+U", "program": "dft", "energy_above_hull_meV_per_atom": 0, "magnetic_order": "antiferromagnetic"}, "notes_on_the_results": {"notes": ["The magnetic cell is twice as large as the crystal's primitive cell. That folds the bands, so the next band can be the same one, brought from another wavevector."], "on_the_method": {"known_error": "We have no test on magnets or on bands as narrow as its electrons' and holes', whose masses depend strongly on the functional and the U, and whose real carriers often hop as small polarons."}}, "run_times": {"this_property": ["r²SCAN+U single point with band energies, 5 runs (40 atoms, 80 k-points, spin-polarised): from 66 s (bands at 39 k-points) to 9.8 min (bands at 265 k-points) on 16 vCPUs, summing to 23 min.", "BoltzTraP2, band interpolation and Boltzmann transport (40 atoms, 28 bands, 538 irreducible k-points): 10 s on 4 vCPUs (AMD EPYC).", "Together these used 6.2 vCPU-hours."]}}